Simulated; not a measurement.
{"formula": "Ca2La3Pd2", "space_group": "C2/m", "property": "orbital make-up of the electronic states", "method": {"name": "r²SCAN, with Löwdin's projections of the states", "program": "our DFT code", "known_error": "In our tests on 61 crystals, our DFT code and VASP agreed within 0.05 eV on a centre and 1 point on a share nine times in ten, but another choice of orbitals often changes a share by 10 to 60% of itself, and typically moves a centre by 0.1 eV, or by 0.3 for an early metal's d and 0.7 for a metal's p."}, "notes": ["Our DFT code projects the states on free atoms' orbitals, made orthogonal by Löwdin's method, and our own script averages over energy, so counts and shares are approximate.", "A shell's centre is the mean energy of the middle 80% of its filled states, over all its element's atoms, and its marks are the means around their 10% and 90% points. Its count includes its share of the bonds, so a formally empty shell has one too.", "Energies are from the Fermi level, and states are counted down to −12 eV, or −17 for La 5d. A shell may have gaps between its marks, so its centre is a mean and needn't be a level. Weight in a distant band can pull a mark far out, and the centre too.", "Densities of states are of both spins, and are converged to about 5%, except beside narrow peaks and in dips. Those at the Fermi level are averaged over about 0.1 eV, so beside a steep edge they take in its tail.", "The rest of the states lies in shells that aren't named, such as most elements' outer s, or in no orbital, as between the atoms. Most metals' empty p shells aren't projected on, so their neighbours' counts and shares take in part of that weight.", "The empty d shell of Ca is projected on for the shares, and not for the counts.", "The d shells of Ca and La are wide enough to take in part of the neighbours' states, so their weight in the filled states and at the Fermi level can be too high.", "The f shell of La is empty in the free atom, so its count is mixed in from other states, and its weight in the filled states and at the Fermi level depends much on the projection."], "values": {"filled_shells": {"La 5d": {"electrons_per_atom": 2.3, "centre_eV": -1.47, "lower_mark_eV": -3.6, "upper_mark_eV": -0.2}, "La 4f": {"electrons_per_atom": 0.1, "centre_eV": -1.99, "lower_mark_eV": -3.6, "upper_mark_eV": -0.2}, "Pd 4d": {"electrons_per_atom": 9.3, "centre_eV": -3.48, "lower_mark_eV": -3.8, "upper_mark_eV": -3.1}}, "states_at_the_fermi_level_per_eV_per_atom": 0.73, "mean_states_per_eV_per_atom_in_ranges_from_the_fermi_level": {"−1.5 to 0 eV": 0.72, "−0.3 to 0 eV": 0.88, "0 to 0.3 eV": 0.99, "0 to 1.5 eV": 1.37}, "shares_at_the_fermi_level_percent": {"La 5d": 58, "Ca 3d": 15, "La 4f": 5, "Pd 4d": 4, "the rest": 18}, "states_at_the_fermi_level_per_eV_per_atom_of_its_element": {"Ca 3d": 0.37, "La 5d": 0.99, "La 4f": 0.085, "Pd 4d": 0.092}}, "structure": {"cell": {"a": 13.325, "b": 3.986, "c": 9.591, "beta": 118.85}, "sites": [["Ca", "4i", 0.3277, 0, 0.1902], ["La", "2a", 0, 0, 0], ["La", "4i", 0.1187, 0, 0.4395], ["Pd", "4i", 0.3328, 0, 0.7542]], "relaxed_in": "r²SCAN", "starting_structure": "a calculated one from the Alexandria database"}, "ground_state": {"method": "r²SCAN", "program": "our DFT code", "energy_above_hull_meV_per_atom": 36, "magnetic_order": "none"}, "notes_on_the_results": {"notes": ["Within 1.5 eV of the Fermi level the density of states, per eV and atom and averaged over about 0.1 eV, is highest (2.06) at the upper end of that range. Within 1.5 eV of the Fermi level it is lowest (0.56) at −1.00 eV."]}, "run_times": {"this_property": ["Our DFT code, r²SCAN single point with density of states, 2 runs (7 atoms, 10×10×10 k-mesh, 18×18×18 k-mesh for the density of states): 2.0 to 2.1 min each on 16 vCPUs (AMD EPYC).", "Of these, the runs added for the analysis of the shells (methods run: r²SCAN) used 34 vCPU-minutes.", "Of these, the runs added for the analysis of the Fermi level (methods run: r²SCAN) used 33 vCPU-minutes.", "A calculation may also rest on runs that weren't added for it."]}}